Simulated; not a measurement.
{"material": "amorphous Hf₀.₉Si₀.₁O₂ on InP", "family": "amorphous insulators on silicon, germanium and other cubic channels", "design": {"channel": "InP", "host": "Hf", "guest": "Si", "share": 0.1, "nitrogen": 0}, "what": "one periodic stack of amorphous Hf₀.₉Si₀.₁O₂ and InP(001), with two interfaces", "formula": "Hf42In48O106P40Si5", "method": "A stack is periodic, with two abrupt interfaces on InP(001), and has no native oxide, interlayer, hydrogen or fixed charge. Both of the channel's faces end in In. The insulator has just enough extra anions to take the electrons of the faces' cut bonds. The insulator was melted and quenched between the faces by the learned potential PET-MAD, with every mass set to 25 u, under restraints that keep the channel whole, its back bonds free of anions, the anions apart and the film unpolarised. Then r²SCAN relaxed it for up to about eight steps at one k-point, with the channel's inner planes held, and lined up the two sides by the potentials at their atoms. The insulator's edges are medians over 6 cells of the glass alone, which PET-MAD quenched and r²SCAN relaxed. They are from PBE0 with 1/ε∞ of exact exchange, in one snapshot of PET-MAD's zero-point and 300 K vibrations. The channel's edges are HSE06's at r²SCAN's lattice, with the valence edge raised as spin–orbit coupling raises r²SCAN's. The code is our DFT code, but for the channel's lattice and spin–orbit shift and the glass's ε∞, which are VASP's.", "check_against_measurements": {"summary": "This method failed its check, against internal photoemission from one group on 12 channels and photoemission from seven groups on silicon. Between channels, a change in the insulator's conduction edge over the channel's valence edge was 0.68 eV off (root mean square), where 0.5 was allowed and predicting no change gives 0.70. A change of insulator was 0.69 eV off for electrons, against 0.64, and 0.87 for holes, against 0.92. Without silica, both were about twice as far off as predicting no change. Against internal photoemission, the conduction edges of insulators other than silica lay 0.5 eV too low on silicon, on average, and 0.5 eV too high on germanium. Barriers for holes were 0.7 eV too high on average, and Al₂O₃'s and HfO₂'s on silicon 0.9 to 2.3 eV too high. Nine of the alloy channels weren't compared, SiGe among them. The channel's gap, which the barrier for electrons subtracts, is unchecked, as are the density, the permittivity and the bonds.", "properties": {}}, "caveats": ["The potential feels no long-range field, and it sets where the ions near the interface end up, and so the interface's dipole. Melting eight pairs again in r²SCAN moved their mean barriers by up to 0.7 eV, and the standard errors leave that out.", "A stack has a gap if r²SCAN gives it over 0.3 eV at its one k-point. The others are averaged in, and the mean is unsound if they are the majority.", "By our own rule, a cell is partly crystallised if its cations' strongest Bragg peak is over half a perfect crystal's. Glassy ones have 0.15 to 0.4 of it, and some lie between.", "The hybrid's gaps of these glasses can miss those of real films by about 2 eV either way. Silica's is 9.9 eV against a measured 8.9 (Afanas'ev and Stesmans, 2000)."], "this_stack": {"electron_barrier_ev": 2.643, "hole_barrier_ev": 2.506, "r2scan_gap_at_one_k_point_ev": 1.629}, "mean_of_all_stacks": {"electron_barrier_ev": 2.869, "hole_barrier_ev": 2.281, "percent_with_a_gap": 100.0}, "partly_crystallised": false, "strongest_bragg_peak_of_the_cations": 0.214, "mean_atom_of_the_channel_faces": {"bonds_to_insulator_anions": 2.438, "bonds_to_insulator_cations": 0.062, "bonds_along_the_face": 0.0, "share_with_under_four_bonds": 0.0}, "largest_force_left_ev_angstrom": 0.142, "quench_ps": 13.8, "structure_from_learned_potential": {"lattice_angstrom": [[11.81, 0.0, 0.0], [0.0, 11.81, 0.0], [0.0, 0.0, 33.991]], "sites_fractional": [["In", 0.0235, 0.9947, 0.4352], ["In", 0.2284, 0.266, 0.4334], ["In", 0.9789, 0.5436, 0.4502], ["In", 0.2414, 0.7438, 0.4343], ["In", 0.4701, 0.9916, 0.4266], ["In", 0.7255, 0.2105, 0.4302], ["In", 0.5136, 0.4866, 0.4458], ["In", 0.765, 0.7846, 0.427], ["P", 0.0975, 0.3922, 0.3951], ["P", 0.3587, 0.139, 0.3892], ["P", 0.13, 0.8687, 0.3874], ["P", 0.3812, 0.6124, 0.398], ["P", 0.6209, 0.3654, 0.3927], ["P", 0.8834, 0.1161, 0.3935], ["P", 0.6131, 0.8787, 0.3872], ["P", 0.8732, 0.6308, 0.3913], ["In", 0.9993, 0.254, 0.349], ["In", 0.2498, 0.0013, 0.3461], ["In", 0.9989, 0.7468, 0.3465], ["In", 0.2442, 0.4954, 0.3514], ["In", 0.4976, 0.2493, 0.347], ["In", 0.7512, 0.0015, 0.3468], ["In", 0.4922, 0.7389, 0.3484], ["In", 0.7477, 0.4968, 0.3501], ["P", 0.125, 0.125, 0.304], ["P", 0.375, 0.375, 0.304], ["P", 0.125, 0.625, 0.304], ["P", 0.375, 0.875, 0.304], ["P", 0.625, 0.125, 0.304], ["P", 0.875, 0.375, 0.304], ["P", 0.625, 0.625, 0.304], ["P", 0.875, 0.875, 0.304], ["In", 0.0, 0.0, 0.2606], ["In", 0.25, 0.25, 0.2606], ["In", 0.0, 0.5, 0.2606], ["In", 0.25, 0.75, 0.2606], ["In", 0.5, 0.0, 0.2606], ["In", 0.75, 0.25, 0.2606], ["In", 0.5, 0.5, 0.2606], ["In", 0.75, 0.75, 0.2606], ["P", 0.125, 0.375, 0.2171], ["P", 0.375, 0.125, 0.2171], ["P", 0.125, 0.875, 0.2171], ["P", 0.375, 0.625, 0.2171], ["P", 0.625, 0.375, 0.2171], ["P", 0.875, 0.125, 0.2171], ["P", 0.625, 0.875, 0.2171], ["P", 0.875, 0.625, 0.2171], ["In", 0.0, 0.25, 0.1737], ["In", 0.25, 0.0, 0.1737], ["In", 0.0, 0.75, 0.1737], ["In", 0.25, 0.5, 0.1737], ["In", 0.5, 0.25, 0.1737], ["In", 0.75, 0.0, 0.1737], ["In", 0.5, 0.75, 0.1737], ["In", 0.75, 0.5, 0.1737], ["P", 0.125, 0.125, 0.1303], ["P", 0.375, 0.375, 0.1303], ["P", 0.125, 0.625, 0.1303], ["P", 0.375, 0.875, 0.1303], ["P", 0.625, 0.125, 0.1303], ["P", 0.875, 0.375, 0.1303], ["P", 0.625, 0.625, 0.1303], ["P", 0.875, 0.875, 0.1303], ["In", 0.0046, 0.9975, 0.0857], ["In", 0.2549, 0.2482, 0.0869], ["In", 0.998, 0.5009, 0.0897], ["In", 0.2505, 0.7498, 0.0847], ["In", 0.5078, 0.9937, 0.0876], ["In", 0.7554, 0.2468, 0.0868], ["In", 0.4945, 0.503, 0.0865], ["In", 0.7486, 0.752, 0.0881], ["P", 0.1142, 0.3691, 0.0487], ["P", 0.4006, 0.134, 0.0466], ["P", 0.136, 0.8822, 0.0393], ["P", 0.3644, 0.6149, 0.0379], ["P", 0.6369, 0.3878, 0.0472], ["P", 0.8824, 0.1252, 0.0412], ["P", 0.626, 0.8684, 0.0423], ["P", 0.8833, 0.6335, 0.048], ["In", 0.023, 0.2401, 0.9967], ["In", 0.2779, 0.0152, 0.0026], ["In", 0.0058, 0.7478, 0.0017], ["In", 0.2069, 0.5011, 0.0001], ["In", 0.5358, 0.25, 0.0038], ["In", 0.7722, 0.9797, 0.0031], ["In", 0.4988, 0.7413, 0.9987], ["In", 0.7569, 0.5185, 0.0051], ["O", 0.1128, 0.4295, 0.5287], ["O", 0.3441, 0.7073, 0.8243], ["O", 0.8794, 0.4342, 0.9668], ["O", 0.6627, 0.4418, 0.923], ["O", 0.5352, 0.2189, 0.8935], ["Si", 0.6282, 0.1639, 0.5808], ["O", 0.7423, 0.736, 0.66], ["O", 0.3676, 0.1972, 0.7628], ["O", 0.9993, 0.6137, 0.7014], ["O", 0.4069, 0.4774, 0.7502], ["O", 0.7616, 0.1521, 0.5862], ["O", 0.0932, 0.3748, 0.7135], ["O", 0.677, 0.9668, 0.6787], ["O", 0.6897, 0.7922, 0.4828], ["O", 0.6308, 0.0924, 0.8291], ["O", 0.1417, 0.1615, 0.9087], ["O", 0.8688, 0.149, 0.6656], ["O", 0.8153, 0.7515, 0.7461], ["O", 0.8847, 0.6593, 0.4944], ["Hf", 0.3215, 0.4969, 0.61], ["O", 0.1035, 0.4543, 0.8767], ["Hf", 0.6481, 0.0916, 0.8854], ["O", 0.9429, 0.209, 0.9408], ["O", 0.7226, 0.2295, 0.4917], ["O", 0.953, 0.6108, 0.896], ["O", 0.7895, 0.4504, 0.8313], ["Si", 0.2409, 0.4636, 0.8762], ["Hf", 0.4687, 0.7026, 0.5415], ["Hf", 0.1682, 0.6002, 0.693], ["Hf", 0.9393, 0.5233, 0.8461], ["O", 0.7346, 0.0076, 0.9436], ["O", 0.3391, 0.4569, 0.5489], ["O", 0.55, 0.9484, 0.8922], ["O", 0.1546, 0.1182, 0.4591], ["O", 0.6183, 0.9014, 0.5936], ["Hf", 0.8404, 0.899, 0.9198], ["Hf", 0.3318, 0.7934, 0.6462], ["Hf", 0.1663, 0.3161, 0.6633], ["O", 0.214, 0.1413, 0.6481], ["O", 0.5323, 0.0535, 0.7527], ["Hf", 0.4956, 0.3669, 0.9142], ["O", 0.4689, 0.3945, 0.6117], ["O", 0.3541, 0.5677, 0.6715], ["O", 0.8867, 0.4208, 0.4799], ["O", 0.5721, 0.8531, 0.8044], ["O", 0.5562, 0.6998, 0.8661], ["O", 0.9016, 0.8728, 0.4529], ["O", 0.6402, 0.6259, 0.9778], ["O", 0.4126, 0.6942, 0.7511], ["O", 0.5586, 0.4498, 0.6941], ["O", 0.0775, 0.6029, 0.9733], ["Hf", 0.2586, 0.2318, 0.9398], ["Hf", 0.6163, 0.8446, 0.6487], ["O", 0.2282, 0.3467, 0.6031], ["O", 0.5251, 0.2205, 0.69], ["Hf", 0.6237, 0.6253, 0.9185], ["O", 0.3562, 0.0466, 0.7053], ["O", 0.9756, 0.1573, 0.8614], ["O", 0.2242, 0.754, 0.6885], ["O", 0.148, 0.3818, 0.9555], ["O", 0.3992, 0.7979, 0.588], ["O", 0.2063, 0.8902, 0.6176], ["O", 0.6706, 0.5751, 0.4494], ["O", 0.1185, 0.1493, 0.5601], ["O", 0.4994, 0.8721, 0.5264], ["O", 0.9132, 0.3144, 0.5634], ["Hf", 0.5142, 0.4406, 0.5479], ["Hf", 0.4165, 0.9265, 0.9266], ["O", 0.3952, 0.8877, 0.9842], ["Hf", 0.4784, 0.5961, 0.7054], ["O", 0.9285, 0.89, 0.6891], ["O", 0.2501, 0.6638, 0.6096], ["O", 0.3832, 0.1166, 0.4981], ["O", 0.2621, 0.5818, 0.8995], ["O", 0.5067, 0.3543, 0.4925], ["O", 0.7666, 0.2226, 0.8838], ["O", 0.6955, 0.4757, 0.5359], ["O", 0.4181, 0.3188, 0.9634], ["Si", 0.3966, 0.0659, 0.7504], ["O", 0.6959, 0.581, 0.7715], ["Hf", 0.3964, 0.1293, 0.6577], ["Hf", 0.0159, 0.4897, 0.9306], ["Hf", 0.8773, 0.7365, 0.694], ["O", 0.346, 0.0782, 0.9424], ["O", 0.4408, 0.9438, 0.6409], ["Hf", 0.2131, 0.7787, 0.5658], ["O", 0.9244, 0.6001, 0.7899], ["O", 0.3637, 0.0999, 0.5953], ["O", 0.7687, 0.9553, 0.8694], ["Hf", 0.3887, 0.6846, 0.8851], ["Si", 0.0096, 0.1265, 0.9063], ["O", 0.5932, 0.2781, 0.5558], ["O", 0.1719, 0.5674, 0.7531], ["Hf", 0.453, 0.9589, 0.577], ["O", 0.2978, 0.6827, 0.5246], ["Hf", 0.5359, 0.1893, 0.5006], ["O", 0.4932, 0.7436, 0.673], ["O", 0.56, 0.1677, 0.622], ["O", 0.1747, 0.4857, 0.6504], ["O", 0.1378, 0.6208, 0.467], ["Si", 0.7994, 0.6674, 0.7831], ["O", 0.3427, 0.9647, 0.7773], ["O", 0.3311, 0.2963, 0.6831], ["O", 0.7378, 0.3565, 0.6346], ["O", 0.7376, 0.7548, 0.9068], ["O", 0.586, 0.1061, 0.4524], ["O", 0.4878, 0.7379, 0.9359], ["Hf", 0.0906, 0.3116, 0.5696], ["Hf", 0.6666, 0.8249, 0.8522], ["O", 0.2706, 0.9472, 0.5484], ["O", 0.8432, 0.8934, 0.5383], ["Hf", 0.6776, 0.8735, 0.5351], ["Hf", 0.8812, 0.2797, 0.8424], ["Hf", 0.3111, 0.5728, 0.7852], ["O", 0.6497, 0.7126, 0.5496], ["O", 0.786, 0.2535, 0.7959], ["Hf", 0.9579, 0.8147, 0.5075], ["O", 0.3322, 0.9008, 0.4559], ["O", 0.4743, 0.5849, 0.5837], ["Hf", 0.5801, 0.3368, 0.6499], ["Hf", 0.7165, 0.6222, 0.501], ["O", 0.8493, 0.4201, 0.7381], ["O", 0.5945, 0.3057, 0.7636], ["O", 0.9975, 0.3932, 0.8073], ["O", 0.7815, 0.7299, 0.8245], ["O", 0.9072, 0.3935, 0.89], ["Hf", 0.8237, 0.0197, 0.6967], ["Hf", 0.802, 0.3513, 0.5204], ["O", 0.2931, 0.407, 0.4647], ["O", 0.183, 0.1674, 0.9891], ["Hf", 0.2035, 0.0544, 0.5977], ["O", 0.5813, 0.0698, 0.5481], ["O", 0.5094, 0.5737, 0.505], ["O", 0.0258, 0.2933, 0.6272], ["Hf", 0.7853, 0.3174, 0.9328], ["O", 0.787, 0.0614, 0.7498], ["Hf", 0.6605, 0.1376, 0.7762], ["Hf", 0.4423, 0.3155, 0.7314], ["Hf", 0.0026, 0.4624, 0.7522], ["O", 0.3144, 0.3578, 0.8962], ["O", 0.8802, 0.8488, 0.9768], ["Hf", 0.8583, 0.2515, 0.6207], ["Hf", 0.4219, 0.8236, 0.7894], ["Hf", 0.2361, 0.5115, 0.5037], ["O", 0.059, 0.7587, 0.5511], ["O", 0.3197, 0.8363, 0.8942], ["O", 0.98, 0.9957, 0.9159], ["O", 0.4787, 0.5334, 0.9019], ["O", 0.2848, 0.4766, 0.8308], ["O", 0.0979, 0.9149, 0.4895], ["Hf", 0.7273, 0.4127, 0.7765], ["O", 0.6765, 0.2394, 0.9672], ["Hf", 0.2497, 0.0081, 0.4912]]}, "structure_after_r2scan": {"lattice_angstrom": [[11.81, 0.0, 0.0], [0.0, 11.81, 0.0], [0.0, 0.0, 33.991]], "sites_fractional": [["In", 0.0317, 0.0013, 0.4353], ["In", 0.2387, 0.2647, 0.4328], ["In", 0.9927, 0.5424, 0.4527], ["In", 0.2471, 0.7405, 0.4334], ["In", 0.4732, 0.9896, 0.4269], ["In", 0.7264, 0.2089, 0.4286], ["In", 0.5014, 0.4709, 0.4475], ["In", 0.7773, 0.7935, 0.4268], ["P", 0.101, 0.3915, 0.3969], ["P", 0.3635, 0.1365, 0.3887], ["P", 0.1312, 0.8674, 0.388], ["P", 0.3863, 0.6129, 0.3967], ["P", 0.6198, 0.3652, 0.3932], ["P", 0.8871, 0.1175, 0.3926], ["P", 0.6174, 0.8782, 0.3876], ["P", 0.8768, 0.6285, 0.3934], ["In", 0.0012, 0.2563, 0.3492], ["In", 0.2497, 0.0002, 0.3463], ["In", 0.9984, 0.7461, 0.3472], ["In", 0.2465, 0.4991, 0.3522], ["In", 0.4997, 0.25, 0.3466], ["In", 0.7522, 0.0025, 0.3469], ["In", 0.4943, 0.7404, 0.3483], ["In", 0.7481, 0.4983, 0.3511], ["P", 0.125, 0.125, 0.304], ["P", 0.375, 0.375, 0.304], ["P", 0.125, 0.625, 0.304], ["P", 0.375, 0.875, 0.304], ["P", 0.625, 0.125, 0.304], ["P", 0.875, 0.375, 0.304], ["P", 0.625, 0.625, 0.304], ["P", 0.875, 0.875, 0.304], ["In", 0.0, 0.0, 0.2606], ["In", 0.25, 0.25, 0.2606], ["In", 0.0, 0.5, 0.2606], ["In", 0.25, 0.75, 0.2606], ["In", 0.5, 0.0, 0.2606], ["In", 0.75, 0.25, 0.2606], ["In", 0.5, 0.5, 0.2606], ["In", 0.75, 0.75, 0.2606], ["P", 0.125, 0.375, 0.2171], ["P", 0.375, 0.125, 0.2171], ["P", 0.125, 0.875, 0.2171], ["P", 0.375, 0.625, 0.2171], ["P", 0.625, 0.375, 0.2171], ["P", 0.875, 0.125, 0.2171], ["P", 0.625, 0.875, 0.2171], ["P", 0.875, 0.625, 0.2171], ["In", 0.0, 0.25, 0.1737], ["In", 0.25, 0.0, 0.1737], ["In", 0.0, 0.75, 0.1737], ["In", 0.25, 0.5, 0.1737], ["In", 0.5, 0.25, 0.1737], ["In", 0.75, 0.0, 0.1737], ["In", 0.5, 0.75, 0.1737], ["In", 0.75, 0.5, 0.1737], ["P", 0.125, 0.125, 0.1303], ["P", 0.375, 0.375, 0.1303], ["P", 0.125, 0.625, 0.1303], ["P", 0.375, 0.875, 0.1303], ["P", 0.625, 0.125, 0.1303], ["P", 0.875, 0.375, 0.1303], ["P", 0.625, 0.625, 0.1303], ["P", 0.875, 0.875, 0.1303], ["In", 0.0017, 0.9995, 0.0841], ["In", 0.2529, 0.2497, 0.0866], ["In", 0.9987, 0.5005, 0.0894], ["In", 0.2501, 0.7478, 0.0841], ["In", 0.5081, 0.9928, 0.0874], ["In", 0.7565, 0.2452, 0.0861], ["In", 0.4944, 0.5019, 0.0857], ["In", 0.7491, 0.7516, 0.0875], ["P", 0.111, 0.3681, 0.0474], ["P", 0.3947, 0.13, 0.0464], ["P", 0.1306, 0.8768, 0.038], ["P", 0.3569, 0.6079, 0.0367], ["P", 0.6378, 0.3859, 0.0456], ["P", 0.8812, 0.1276, 0.0368], ["P", 0.6251, 0.8662, 0.0409], ["P", 0.8839, 0.6324, 0.0463], ["In", 0.022, 0.25, 0.991], ["In", 0.2718, 0.0105, 0.0023], ["In", 0.0035, 0.7418, 0.9975], ["In", 0.1938, 0.4971, 0.9958], ["In", 0.5267, 0.2494, 0.0046], ["In", 0.7717, 0.9744, 0.0005], ["In", 0.4919, 0.7376, 0.9997], ["In", 0.7593, 0.5169, 0.0031], ["O", 0.1281, 0.4186, 0.5245], ["O", 0.3292, 0.6884, 0.8256], ["O", 0.8734, 0.4376, 0.9603], ["O", 0.6552, 0.4455, 0.9152], ["O", 0.5213, 0.2064, 0.891], ["Si", 0.6373, 0.1534, 0.5834], ["O", 0.7481, 0.7327, 0.6572], ["O", 0.3555, 0.1803, 0.7606], ["O", 0.9837, 0.6059, 0.7008], ["O", 0.3928, 0.4681, 0.7479], ["O", 0.7697, 0.1351, 0.59], ["O", 0.0722, 0.3708, 0.7122], ["O", 0.695, 0.9747, 0.6742], ["O", 0.7073, 0.7786, 0.482], ["O", 0.6272, 0.0845, 0.8279], ["O", 0.1326, 0.1537, 0.9055], ["O", 0.8946, 0.1414, 0.6659], ["O", 0.7654, 0.7648, 0.7429], ["O", 0.908, 0.6677, 0.4912], ["Hf", 0.3316, 0.4919, 0.6131], ["O", 0.1013, 0.402, 0.8778], ["Hf", 0.639, 0.0882, 0.8842], ["O", 0.9337, 0.218, 0.9346], ["O", 0.7335, 0.2266, 0.49], ["O", 0.9634, 0.6106, 0.8823], ["O", 0.738, 0.4512, 0.8239], ["Si", 0.2329, 0.434, 0.8739], ["Hf", 0.4706, 0.688, 0.5404], ["Hf", 0.1536, 0.6008, 0.6962], ["Hf", 0.8733, 0.5493, 0.8376], ["O", 0.7264, 0.0054, 0.9402], ["O", 0.3397, 0.439, 0.5529], ["O", 0.5403, 0.9366, 0.8893], ["O", 0.1657, 0.1181, 0.4593], ["O", 0.6236, 0.8792, 0.5932], ["Hf", 0.8324, 0.8967, 0.9161], ["Hf", 0.3511, 0.7664, 0.6485], ["Hf", 0.161, 0.3114, 0.6642], ["O", 0.2099, 0.1371, 0.647], ["O", 0.5274, 0.042, 0.7522], ["Hf", 0.4936, 0.3532, 0.9163], ["O", 0.4781, 0.3835, 0.6133], ["O", 0.395, 0.585, 0.664], ["O", 0.8637, 0.452, 0.4874], ["O", 0.5609, 0.8312, 0.8031], ["O", 0.5334, 0.6863, 0.867], ["O", 0.9058, 0.8872, 0.4537], ["O", 0.6336, 0.6196, 0.9776], ["O", 0.3993, 0.6814, 0.7526], ["O", 0.563, 0.4369, 0.6986], ["O", 0.0706, 0.6, 0.9655], ["Hf", 0.2521, 0.2182, 0.9376], ["Hf", 0.6216, 0.8471, 0.6508], ["O", 0.2219, 0.3531, 0.6065], ["O", 0.5206, 0.2132, 0.6911], ["Hf", 0.6071, 0.6168, 0.9193], ["O", 0.3561, 0.0321, 0.703], ["O", 0.9673, 0.1725, 0.8561], ["O", 0.2297, 0.7422, 0.6884], ["O", 0.1369, 0.3711, 0.9545], ["O", 0.4034, 0.7807, 0.5879], ["O", 0.2206, 0.879, 0.6194], ["O", 0.6561, 0.5613, 0.4545], ["O", 0.1301, 0.1485, 0.5612], ["O", 0.5059, 0.8597, 0.5264], ["O", 0.9157, 0.3072, 0.5626], ["Hf", 0.5145, 0.4258, 0.5496], ["Hf", 0.4072, 0.9127, 0.9259], ["O", 0.3936, 0.8865, 0.9844], ["Hf", 0.4937, 0.5924, 0.7107], ["O", 0.932, 0.8782, 0.6934], ["O", 0.249, 0.6478, 0.61], ["O", 0.3953, 0.1051, 0.4978], ["O", 0.239, 0.5582, 0.8955], ["O", 0.5117, 0.336, 0.4956], ["O", 0.7558, 0.2223, 0.88], ["O", 0.6855, 0.4721, 0.5365], ["O", 0.4059, 0.3063, 0.9635], ["Si", 0.3914, 0.0502, 0.7489], ["O", 0.6493, 0.5809, 0.7589], ["Hf", 0.3934, 0.1268, 0.6583], ["Hf", 0.0132, 0.488, 0.9192], ["Hf", 0.8631, 0.733, 0.697], ["O", 0.3363, 0.0649, 0.9396], ["O", 0.4544, 0.922, 0.6407], ["Hf", 0.2163, 0.7713, 0.569], ["O", 0.8757, 0.6007, 0.7759], ["O", 0.3677, 0.0838, 0.5982], ["O", 0.7559, 0.9396, 0.8657], ["Hf", 0.3678, 0.667, 0.8873], ["Si", 0.9986, 0.1335, 0.9007], ["O", 0.6169, 0.2694, 0.5571], ["O", 0.1568, 0.566, 0.7543], ["Hf", 0.4584, 0.9426, 0.5784], ["O", 0.2961, 0.6775, 0.5265], ["Hf", 0.5485, 0.1749, 0.5021], ["O", 0.5123, 0.7473, 0.6831], ["O", 0.5638, 0.1633, 0.6233], ["O", 0.2076, 0.4788, 0.6625], ["O", 0.1564, 0.6106, 0.4662], ["Si", 0.7503, 0.6668, 0.7752], ["O", 0.3357, 0.9489, 0.7752], ["O", 0.3271, 0.2827, 0.6829], ["O", 0.7448, 0.3426, 0.6379], ["O", 0.7264, 0.7423, 0.9042], ["O", 0.5938, 0.1006, 0.4519], ["O", 0.4738, 0.7328, 0.9368], ["Hf", 0.0958, 0.3106, 0.5685], ["Hf", 0.6437, 0.8144, 0.8543], ["O", 0.2768, 0.939, 0.5489], ["O", 0.8442, 0.8911, 0.5394], ["Hf", 0.6823, 0.8528, 0.5349], ["Hf", 0.8659, 0.2901, 0.8381], ["Hf", 0.2976, 0.5579, 0.7855], ["O", 0.6524, 0.6897, 0.5444], ["O", 0.7761, 0.2564, 0.7902], ["Hf", 0.9638, 0.8226, 0.5081], ["O", 0.3356, 0.8971, 0.4554], ["O", 0.4809, 0.5731, 0.5825], ["Hf", 0.586, 0.3282, 0.6527], ["Hf", 0.7415, 0.6048, 0.4987], ["O", 0.8246, 0.4112, 0.7311], ["O", 0.5759, 0.2886, 0.7643], ["O", 0.9605, 0.4213, 0.8057], ["O", 0.7505, 0.6949, 0.8225], ["O", 0.8768, 0.4135, 0.8822], ["Hf", 0.8375, 0.017, 0.6975], ["Hf", 0.7935, 0.3469, 0.5237], ["O", 0.317, 0.4067, 0.461], ["O", 0.175, 0.1594, 0.9868], ["Hf", 0.2065, 0.0419, 0.5986], ["O", 0.5838, 0.0614, 0.5514], ["O", 0.4651, 0.5512, 0.5039], ["O", 0.0261, 0.3022, 0.6264], ["Hf", 0.7761, 0.3235, 0.9279], ["O", 0.7865, 0.057, 0.7491], ["Hf", 0.6556, 0.1277, 0.775], ["Hf", 0.4291, 0.3042, 0.7319], ["Hf", 0.9725, 0.4634, 0.7466], ["O", 0.3174, 0.3395, 0.8946], ["O", 0.8776, 0.8453, 0.9723], ["Hf", 0.8658, 0.2427, 0.6216], ["Hf", 0.4071, 0.807, 0.7912], ["Hf", 0.2604, 0.5067, 0.5039], ["O", 0.0617, 0.7693, 0.5531], ["O", 0.3043, 0.821, 0.8958], ["O", 0.9607, 0.0035, 0.9089], ["O", 0.4575, 0.5236, 0.9097], ["O", 0.2756, 0.4513, 0.8283], ["O", 0.1032, 0.9185, 0.4896], ["Hf", 0.6991, 0.4051, 0.769], ["O", 0.6463, 0.2584, 0.9579], ["Hf", 0.2569, 0.0032, 0.492]]}, "definitions": "The barrier for holes is the channel's valence edge less the insulator's, and that for electrons is the insulator's conduction edge less the channel's. By our own rule, the glass's valence edge passes over one filled level for every 20 anions, which in oxides usually puts it 0.2 to 0.7 eV under the highest, and with nitrogen can put it further. Its conduction edge passes over up to as many empty levels that are spread over fewer than ten atoms.", "run_times": ["r²SCAN and HSE06 on the channel's crystal in our DFT code (8 atoms): 28 s on 16 vCPUs (AMD EPYC).", "melt, quench and vibrations of the glass with PET-MAD, 6 runs (99 atoms): 1,576 to 2,757 s each on 4 vCPUs (AMD EPYC).", "r²SCAN relaxation of the glass in our DFT code, 6 runs (99 atoms): 158 to 299 s each on 16 vCPUs (AMD EPYC, Intel Xeon).", "levels of the glass in our DFT code, once with HSE06 and twice with dielectric-dependent PBE0, 6 runs (99 atoms): 419 to 753 s each on 16 vCPUs (AMD EPYC, Intel Xeon).", "melt and quench of the insulator on the channel with PET-MAD, 10 runs (241 atoms): 789 to 1,068 s each on 16 vCPUs (AMD EPYC, Intel Xeon).", "r²SCAN relaxation of the stack in our DFT code, 10 runs (241 atoms): 368 to 852 s each on 16 vCPUs (AMD EPYC, Intel Xeon)."]}